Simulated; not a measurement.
{"material": "amorphous SiO₂/largely crystalline HfO₂ with an oxide layer of 50% Nb and 50% Tl", "family": "dipole layers between amorphous silica and largely crystalline hafnia", "design": {"dopant": "Nb", "codopant": "Tl", "share": 50}, "added_cations_1e14_per_cm2": {"Nb": 3.63, "Tl": 3.63}, "method": "Learned potentials made this structure. NEP89 quenched the two films, and PET-MAD relaxed them, and then, with every mass set to 25 u, melted the middle of the stack at 5000 K, held it at 3200 K for 4.5 ps, cooled it to 1400 K in 9 ps and then to 100 K, and relaxed it. r²SCAN at 500 eV (PAW, Γ point, dipole correction) then relaxed it for up to 12 steps, towards 0.12 eV/Å. Atoms tagged 0 stayed where the potentials put them, and those tagged 2 moved as one body. The undoped stacks' and crystalline oxides' values were calculated beforehand in the DFT code, with the same PAW files. A threshold shift is the vacuum step of a blank, which is the same stack with a layer of HfO₂, less this stack's.", "check_against_measurements": "This method missed its check: for six elements, differences between mean shifts were 0.32 V off, where 0.25 was allowed and predicting no change gives 0.44. That supports a large change's direction, and not its size. The other quantities are unchecked. No measured shift was compared for Nb. No measured shift was compared for Tl.", "limits": "There is no silicon channel, gate metal or fixed charge, and the layer was put at the interface by hand. The potentials have no explicit long-range electrostatics. PET-MAD's energies favour large dipoles more than r²SCAN's do, so it probably exaggerates differences between layers. The slab's free faces can set its gap. The melt's height is fixed by an assumed volume for each oxide, which the added thickness mostly repeats.", "note": "This is one small glass. Its step scatters from glass to glass by 0.6 to 1.2 V, depending on the layer, so only the mean of many is a prediction. A state's shares are as the DFT code divides it among the atoms, and another division would give other shares.", "zero_of_the_shifts": "The blank only adds HfO₂ to HfO₂, which should shift nothing, yet its vacuum step lies 0.26 ± 0.05 V from that of the stack with no layer, for an unknown cause. So the zero of these shifts is unsure by about that much, and those from the blank were mostly more negative than the measured ones.", "threshold_shift_of_all_cells_V": {"mean": -0.577, "standard_error": 0.077, "cells": 125, "mean_from_the_stack_with_no_layer": -0.313}, "r2SCAN": {"vacuum_step_hafnia_less_silica_eV": -1.222, "slab_gap_eV": 3.724, "highest_filled_state_shares": {"Si": 0.0, "O": 0.69, "Hf": 0.05, "Tl": 0.25, "Nb": 0.01}, "lowest_empty_state_shares": {"Si": 0.0, "O": 0.38, "Hf": 0.22, "Tl": 0.11, "Nb": 0.29}, "threshold_shift_V": -1.18, "largest_force_left_eV_per_angstrom": 0.113, "dopants": {"Nb": {"effective_coordination_number": 4.13, "oxygen_bond_angstrom": 1.88, "share_of_its_oxygens_on_Si": 0.18, "share_of_its_oxygens_on_Hf": 0.76}, "Tl": {"effective_coordination_number": 5.3, "oxygen_bond_angstrom": 2.807, "share_of_its_oxygens_on_Si": 0.22, "share_of_its_oxygens_on_Hf": 0.87}}, "Si_O_Si_bridges": 44, "oxygens_on_one_Si": 8, "O_O_bonds": 0}, "structure_from_the_learned_potentials": {"cell_angstrom": [10.5, 10.5, 29.0], "elements": "Si O O O O O Si Si Si O O Si O O O O Si O Si O O Si Si O O O Si O O Si O O Si Si O Si O Si O O Si Si Si O O O O O Si O O O O O O O O O Si O O O Si O Si O Si O O O Si O Hf Hf Hf O O O O O O O O O O O O Hf Hf Hf O O Hf Hf Hf O Hf Hf O Hf Hf O O O O O Hf O O O Hf Hf O Hf O O O Hf O Hf O O O O O O O O Hf O O O O O O Hf Hf Hf O Hf O O O O O Tl O O O O O O O Nb Nb Tl Nb O Tl O Nb Tl O O", "tags": "11100010111010010101100000010100011110001100100101010010101101101001010122221122211221111112112221212121112211112111221221111222221221212221112211111111111111111111", "positions_angstrom": [[7.944, 8.894, 11.234], [9.052, 5.496, 9.689], [4.899, 9.665, 10.079], [1.648, 9.165, 5.424], [3.771, 7.743, 5.047], [7.476, 1.032, 5.687], [4.241, 5.631, 14.268], [8.667, 5.42, 8.101], [6.392, 6.671, 12.718], [4.674, 1.355, 12.767], [5.442, 3.747, 10.83], [5.131, 8.196, 5.834], [0.763, 9.114, 12.278], [7.151, 5.95, 7.981], [3.136, 3.356, 6.99], [5.511, 6.263, 11.428], [9.757, 3.975, 6.078], [4.706, 4.536, 13.149], [4.71, 3.02, 6.962], [3.67, 1.887, 10.469], [2.57, 3.225, 12.479], [0.182, 9.459, 6.04], [2.316, 7.725, 5.743], [6.136, 0.165, 7.71], [9.752, 8.157, 5.703], [8.655, 4.036, 7.267], [6.038, 0.501, 6.15], [1.946, 0.832, 12.086], [9.465, 2.635, 5.273], [1.708, 5.431, 10.348], [4.958, 1.707, 6.024], [1.26, 6.576, 5.324], [10.224, 6.617, 5.888], [3.226, 1.816, 12.043], [4.152, 4.958, 15.725], [5.128, 2.4, 10.028], [9.186, 7.81, 10.996], [5.891, 5.716, 6.992], [1.317, 1.88, 8.291], [0.708, 3.971, 6.795], [6.173, 10.315, 9.324], [4.625, 4.921, 11.559], [0.189, 0.71, 8.45], [9.818, 6.382, 7.46], [6.986, 8.109, 12.304], [0.458, 9.828, 7.616], [9.933, 0.17, 5.325], [6.291, 1.248, 10.19], [9.016, 1.282, 6.041], [0.965, 6.791, 9.742], [6.062, 6.858, 5.818], [0.089, 0.336, 10.063], [9.345, 1.273, 7.662], [4.539, 5.926, 7.883], [3.654, 7.491, 9.723], [2.402, 7.455, 7.353], [7.409, 9.322, 9.744], [9.585, 5.311, 5.15], [1.192, 10.214, 11.157], [3.153, 5.319, 11.023], [4.741, 8.423, 7.404], [0.475, 5.402, 11.526], [10.04, 6.49, 10.532], [5.104, 2.772, 8.506], [3.623, 8.824, 10.646], [5.697, 9.625, 5.327], [1.774, 3.389, 7.86], [1.748, 4.311, 9.184], [5.662, 4.224, 6.392], [2.313, 9.63, 10.146], [3.788, 7.325, 8.16], [3.496, 8.5, 12.218], [4.419, 4.563, 23.514], [7.919, 9.815, 23.532], [6.169, 1.898, 22.417], [7.919, 0.783, 22.139], [1.306, 6.19, 17.966], [9.727, 1.9, 20.325], [6.171, 8.521, 23.901], [4.42, 3.31, 21.929], [7.923, 8.565, 21.946], [1.323, 4.874, 15.845], [8.872, 5.589, 15.294], [6.167, 5.71, 23.946], [6.166, 0.464, 23.953], [2.118, 2.618, 14.907], [6.252, 2.501, 20.321], [1.547, 4.256, 13.832], [10.475, 6.382, 16.202], [8.052, 6.239, 19.566], [6.14, 6.222, 20.377], [4.419, 0.782, 22.132], [0.774, 5.662, 19.904], [0.828, 2.039, 19.056], [4.418, 9.817, 23.529], [0.919, 0.784, 22.132], [0.919, 4.564, 23.519], [8.173, 2.856, 19.393], [4.421, 8.562, 21.945], [2.063, 8.289, 13.719], [7.918, 4.563, 23.517], [0.491, 7.296, 14.496], [2.669, 0.467, 23.95], [4.242, 3.913, 18.544], [0.15, 9.886, 19.344], [8.612, 9.974, 16.949], [2.671, 7.153, 22.426], [9.666, 3.271, 23.892], [7.43, 2.712, 12.847], [7.066, 4.515, 18.848], [5.384, 4.301, 20.057], [1.792, 9.568, 20.225], [9.672, 8.523, 23.902], [9.35, 8.754, 18.249], [9.06, 6.735, 17.701], [7.76, 3.162, 15.477], [7.92, 6.038, 22.134], [9.668, 1.901, 22.421], [7.0, 0.708, 14.656], [9.67, 7.154, 22.427], [2.671, 5.712, 23.947], [2.303, 1.077, 20.168], [3.743, 6.542, 17.868], [7.63, 8.215, 19.118], [2.199, 7.252, 20.298], [2.67, 3.271, 23.884], [0.914, 3.311, 21.935], [9.67, 0.466, 23.953], [2.669, 1.9, 22.415], [7.918, 3.311, 21.932], [2.958, 9.333, 18.559], [9.669, 5.711, 23.947], [0.921, 6.036, 22.133], [9.834, 7.104, 20.287], [0.919, 8.562, 21.945], [8.354, 1.437, 16.473], [0.919, 9.818, 23.528], [6.17, 7.154, 22.425], [6.168, 3.269, 23.886], [2.859, 4.832, 17.371], [1.596, 3.895, 18.966], [0.575, 8.311, 17.033], [4.42, 6.036, 22.128], [2.669, 8.524, 23.899], [10.132, 3.782, 13.639], [9.072, 9.088, 14.336], [7.536, 5.57, 12.995], [9.59, 2.375, 17.828], [9.474, 4.653, 19.751], [1.943, 10.085, 14.676], [3.036, 8.046, 15.709], [1.576, 1.19, 17.36], [5.425, 6.786, 14.077], [1.299, 1.09, 15.518], [8.395, 4.22, 14.113], [5.882, 9.768, 19.701], [2.49, 7.931, 17.44], [7.134, 1.707, 18.014], [4.804, 1.678, 17.29], [2.744, 6.078, 13.76], [6.665, 1.101, 12.925], [6.296, 6.592, 16.742], [10.006, 1.173, 15.174], [7.98, 10.331, 12.051]]}, "structure_after_r2SCAN": {"cell_angstrom": [10.5, 10.5, 29.0], "elements": "Si O O O O O Si Si Si O O Si O O O O Si O Si O O Si Si O O O Si O O Si O O Si Si O Si O Si O O Si Si Si O O O O O Si O O O O O O O O O Si O O O Si O Si O Si O O O Si O Hf Hf Hf O O O O O O O O O O O O Hf Hf Hf O O Hf Hf Hf O Hf Hf O Hf Hf O O O O O Hf O O O Hf Hf O Hf O O O Hf O Hf O O O O O O O O Hf O O O O O O Hf Hf Hf O Hf O O O O O Tl O O O O O O O Nb Nb Tl Nb O Tl O Nb Tl O O", "tags": "11100010111010010101100000010100011110001100100101010010101101101001010122221122211221111112112221212121112211112111221221111222221221212221112211111111111111111111", "positions_angstrom": [[7.984, 8.959, 11.15], [9.062, 5.499, 9.69], [4.954, 9.672, 10.057], [1.648, 9.165, 5.424], [3.771, 7.743, 5.047], [7.476, 1.032, 5.687], [4.195, 5.757, 14.125], [8.667, 5.42, 8.101], [6.356, 6.768, 12.556], [4.632, 1.466, 12.666], [5.408, 3.751, 10.794], [5.131, 8.196, 5.834], [0.797, 9.172, 12.236], [7.151, 5.95, 7.981], [3.136, 3.356, 6.99], [5.514, 6.294, 11.269], [9.757, 3.975, 6.078], [4.686, 4.629, 13.058], [4.71, 3.02, 6.962], [3.624, 1.878, 10.382], [2.554, 3.376, 12.263], [0.182, 9.459, 6.04], [2.316, 7.725, 5.743], [6.136, 0.165, 7.71], [9.752, 8.157, 5.703], [8.655, 4.036, 7.267], [6.038, 0.501, 6.15], [1.878, 0.956, 12.073], [9.465, 2.635, 5.273], [1.708, 5.461, 10.297], [4.958, 1.707, 6.024], [1.26, 6.576, 5.324], [10.224, 6.617, 5.888], [3.179, 1.918, 11.961], [4.103, 5.13, 15.586], [5.096, 2.395, 10.016], [9.207, 7.843, 10.965], [5.891, 5.716, 6.992], [1.317, 1.88, 8.291], [0.708, 3.971, 6.795], [6.204, 10.334, 9.303], [4.614, 4.968, 11.464], [0.189, 0.71, 8.45], [9.818, 6.382, 7.46], [6.92, 8.209, 12.133], [0.458, 9.828, 7.616], [9.933, 0.17, 5.325], [6.282, 1.261, 10.205], [9.016, 1.282, 6.041], [0.95, 6.807, 9.697], [6.062, 6.858, 5.818], [0.067, 0.352, 10.052], [9.345, 1.273, 7.662], [4.539, 5.926, 7.883], [3.614, 7.568, 9.703], [2.402, 7.455, 7.353], [7.476, 9.374, 9.652], [9.585, 5.311, 5.15], [1.199, 10.289, 11.14], [3.176, 5.414, 10.892], [4.741, 8.423, 7.404], [0.509, 5.455, 11.52], [10.043, 6.521, 10.508], [5.104, 2.772, 8.506], [3.635, 8.904, 10.614], [5.697, 9.625, 5.327], [1.774, 3.389, 7.86], [1.715, 4.308, 9.176], [5.662, 4.224, 6.392], [2.355, 9.765, 10.132], [3.788, 7.325, 8.16], [3.536, 8.607, 12.187], [4.259, 5.09, 23.115], [7.759, 10.342, 23.133], [6.009, 2.425, 22.018], [7.759, 1.31, 21.741], [1.175, 6.292, 17.753], [9.52, 2.327, 19.947], [6.011, 9.048, 23.502], [4.26, 3.837, 21.53], [7.763, 9.092, 21.548], [1.232, 4.995, 15.592], [8.915, 5.609, 15.116], [6.007, 6.237, 23.548], [6.006, 0.991, 23.554], [2.04, 2.74, 14.606], [6.127, 2.899, 19.922], [1.433, 4.399, 13.592], [10.421, 6.554, 16.032], [7.856, 6.568, 19.22], [5.973, 6.499, 19.989], [4.259, 1.309, 21.733], [0.57, 5.817, 19.65], [0.643, 2.224, 18.707], [4.258, 10.344, 23.13], [0.759, 1.311, 21.734], [0.759, 5.091, 23.12], [7.996, 3.189, 18.909], [4.261, 9.089, 21.546], [2.099, 8.377, 13.68], [7.758, 5.09, 23.118], [0.451, 7.48, 14.377], [2.509, 0.994, 23.551], [4.068, 3.814, 18.11], [0.119, 10.401, 18.979], [8.563, 10.141, 16.727], [2.511, 7.68, 22.027], [9.506, 3.798, 23.493], [7.415, 2.748, 12.622], [6.895, 4.854, 18.35], [5.195, 4.619, 19.506], [1.774, 10.001, 19.854], [9.512, 9.05, 23.504], [9.33, 8.992, 18.078], [8.907, 7.054, 17.357], [7.6, 3.262, 15.203], [7.76, 6.565, 21.735], [9.508, 2.428, 22.022], [6.939, 0.784, 14.467], [9.51, 7.681, 22.028], [2.511, 6.238, 23.548], [2.233, 1.472, 19.829], [3.655, 6.49, 17.955], [7.505, 8.533, 18.826], [2.029, 7.752, 19.814], [2.51, 3.798, 23.486], [0.754, 3.838, 21.536], [9.51, 0.993, 23.555], [2.509, 2.427, 22.016], [7.758, 3.838, 21.533], [3.003, 9.629, 18.274], [9.509, 6.238, 23.548], [0.761, 6.563, 21.734], [9.697, 7.471, 19.89], [0.759, 9.088, 21.546], [8.287, 1.557, 16.153], [0.759, 10.345, 23.129], [6.01, 7.68, 22.026], [6.008, 3.796, 23.487], [2.724, 4.919, 17.133], [1.43, 4.083, 18.753], [0.589, 8.496, 17.002], [4.26, 6.563, 21.729], [2.509, 9.05, 23.5], [10.058, 3.774, 13.425], [8.908, 9.119, 14.262], [7.526, 5.699, 12.832], [9.471, 2.65, 17.428], [9.299, 5.004, 19.365], [2.125, 10.159, 14.618], [2.964, 7.938, 15.757], [1.516, 1.468, 17.037], [5.376, 6.909, 13.896], [1.276, 1.188, 15.227], [8.354, 4.321, 13.92], [5.92, 10.325, 19.337], [2.44, 8.007, 17.527], [7.031, 1.869, 17.678], [4.687, 1.833, 16.635], [2.715, 6.206, 13.578], [6.638, 1.167, 12.72], [5.948, 7.233, 16.568], [9.971, 1.159, 14.9], [8.029, 10.388, 11.959]]}, "run_times": ["melt and quench of 2 cells with the learned potential PET-MAD, 64 runs (164 atoms): 2,164 to 11,485 s each on 4 vCPUs (AMD EPYC, Intel Xeon).", "r²SCAN relaxation, 126 runs (164 atoms): 118 to 1,470 s each on 16 vCPUs (AMD EPYC, Intel Xeon).", "HSE06 single point, 4 runs (164 atoms): 446 to 1,003 s each on 16 vCPUs (AMD EPYC, Intel Xeon)."]}